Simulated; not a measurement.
{"formula": "Cr3Ni6Rh2", "space_group": "P-1", "property": "altermagnetism and spin splitting", "method": {"name": "r²SCAN", "program": "dft", "known_error": "Its classing of a given order agreed with a second analysis for all 137 antiferromagnets in our tests, so it is as sure as the calculated order and structure."}, "notes": ["The remaining notes are on the crystal's structure and ground state.", "r²SCAN puts the magnetic metals Cr, Fe and Co too low in energy beside many of their compounds, so one that has been made can seem unstable, most of all where that element is among its competing phases.", "r²SCAN can give a metal moments that are too large, or that the real one lacks, and can choose the wrong order."], "structure": {"cell": {"a": 4.44, "b": 5.677, "c": 5.708, "alpha": 107.51, "beta": 97.26, "gamma": 104.91}, "sites": [["Cr", "1a", 0, 0, 0], ["Cr", "2i", 0.0977, 0.3732, 0.8168], ["Ni", "2i", 0.1826, 0.7239, 0.6368], ["Ni", "2i", 0.3586, 0.4506, 0.2704], ["Ni", "2i", 0.4562, 0.8156, 0.0834], ["Rh", "2i", 0.2757, 0.0916, 0.4507]], "relaxed_in": "r²SCAN", "starting_structure": "a calculated one from the Alexandria database"}, "values": {"is_altermagnet": false, "largest_spin_moment_within_a_sphere_μB": 2.56}, "ground_state": {"method": "r²SCAN", "program": "dft", "energy_above_hull_meV_per_atom": 71, "magnetic_order": "antiferromagnetic"}, "notes_on_the_results": {"notes": ["In the calculated order, spins are opposed in all of the Cr2–Cr2 pairs at 2.55 Å and in all of the Cr1–Cr2 pairs at 2.60 Å. An element's sites are numbered as they come in the structure. The real crystal's pattern can be another.", "It isn't an altermagnet, since a translation takes one spin's atoms to the other's, which makes the two spins' bands the same at every k-point. None of the orders that were searched is one."]}}